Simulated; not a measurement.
{"formula": "La2Zn2O5", "space_group": "Pnma", "property": "point defect", "of": {"defect": "O vacancy", "site": ["O", "8d", 0.2143, 0.5174, 0.2878]}, "method": {"name": "r²SCAN supercell at one k-point, searched from several starting structures in PBEsol, corrected for its size, and set against HSE06's band edges", "program": "VASP 6.6.1, with our DFT code for the band edges and the permittivity, and pydefect 0.10.1 for the correction", "known_error": "Seven anion vacancies' levels were 0.6 eV from measured ones on average; formation energies were 0.5 eV off for Schottky and Frenkel pairs, nearly all in halides, and a like calculation of neutral oxygen vacancies was 0.8 eV off."}, "notes": ["The remaining notes are on the crystal's structure and ground state.", "The gap of an oxide of Zn, Cd, In or tetravalent Sn in r²SCAN is often half the real one."], "caution": "Some of these results are doubtful; see the notes after them.", "values": {"host_band_gap_eV": 3.4, "stable_charges": [2, 0], "further_charges_may_be_stable": true, "transition_levels": [{"charges": "+2/0", "above_valence_band_eV": 2.09, "below_conduction_band_eV": 1.31}], "formation_energy_with_fermi_level_at_valence_band_top_eV": {"+2": -2.26, "+1": -0.17, "0": 1.92}, "formation_energy_with_fermi_level_in_mid_gap_eV": 1.14, "growth_for_these_energies": {"favours_the_defect": "most", "chemical_potentials_from_elements_at_0_K_eV": {"O": -3.27}, "in_equilibrium_with": ["the phases into which the crystal would decompose, in its place", "elemental Zn", "solid ZnO from the Materials Project"]}, "opposite_growth": {"chemical_potentials_from_elements_at_0_K_eV": {"O": -1.1}, "in_equilibrium_with": ["the phases into which the crystal would decompose, in its place", "O₂ gas at 1000 K and 1 bar"], "adds_to_formation_energy_eV": 2.17}, "capture_of_a_carrier": {"charge_before": 0, "captures": "hole", "zero_phonon_line_eV": 2.08, "relaxation_energy_eV": 1.57, "mean_phonon_energy_meV": 22, "huang_rhys_factor": 70.9, "classical_barrier_to_nonradiative_capture_eV": 0.04, "emission_peak_if_radiative_eV": null, "emission_width_at_300_K_eV": null}}, "structure": {"cell": {"a": 5.545, "b": 15.868, "c": 5.682}, "sites": [["La", "8d", 0.0288, 0.1133, 0.4882], ["Zn", "4a", 0, 0, 0], ["Zn", "4c", 0.0439, 0.25, 0.9487], ["O", "4c", 0.399, 0.25, 0.8775], ["O", "8d", 0.0353, 0.6415, 0.9189], ["O", "8d", 0.2143, 0.5174, 0.2878]], "relaxed_in": "r²SCAN", "starting_structure": "a calculated one from the Alexandria database"}, "ground_state": {"method": "r²SCAN", "program": "our DFT code", "energy_above_hull_meV_per_atom": 52, "magnetic_order": "none"}, "notes_on_the_results": {"notes": ["Charges from +2 to 0 were calculated, in a supercell of 144 atoms whose images lie 11.4 Å apart. There, at one mean-value k-point, away from Γ, VASP relaxed eight defect structures with PBEsol, and then, with r²SCAN, the best at each charge that the defect held. A relaxation stops, often at its first step in the second functional, once it is predicted to gain under 4 meV more in the first or 8 meV in the second, and that gain is counted. One that runs out of steps may have up to 50 meV left. The size correction (after Kumagai and Oba) uses a static permittivity of 23 to 27 by axis. Of three sites it is on the one that is lowest at a charge of +2, by 0.90 and 1.23 eV in PBEsol. Its other charges were started only there, and on another site its levels may differ.", "Aligned by the mean electrostatic potential, HSE06's valence-band top lies 0.85 eV below r²SCAN's, and its conduction-band bottom 0.28 eV above r²SCAN's, whose gap is 2.26 eV with the supercell's settings. Unless it is said below, a deep level stays put while those edges move, so its depth changes by that edge's shift.", "The level (+2/0) takes more than one electron at once, but there the charge +1 lies 0.00 eV higher, so near that a negative U isn't shown.", "At a charge of +2, its 2 nearest Zn (at first 2.01 to 2.04 Å away) move about 0.05 Å outwards, and its nearest La (at first 2.40 Å away) moves about 0.1 Å outwards. At a charge of 0, its 2 nearest Zn (at first 2.01 to 2.04 Å away) move about 0.6 Å inwards, and its nearest La (at first 2.40 Å away) moves about 0.2 Å outwards.", "These energies put the crystal 52 meV per atom above its competing phases of other formulas, so it is taken as level with them, which narrows the chemical potentials' range or fixes them.", "At a charge of 0 the defect can capture a hole from the valence-band top, which frees 2.08 eV. The atoms then move, by 10.5 amu^½ Å in mass-weighted distance, and give 1.57 eV to phonons, so the emission peaks at 0.51 eV. Of that relaxation, 0.21 eV is the correction for the cell's size, mostly for the ions' polarisation beyond it. The motion and its forces are only those within the cell. By the forces that set off that motion, the phonons' mean energy is 22 meV, and so the Huang–Rhys factor is 71. That makes the band 0.44 eV wide at half its height in the cold, and 0.69 eV at 300 K. The two states' parabolas cross 0.04 eV up, which is the classical barrier to capture without light. Any error in HSE06's gap passes into these energies. This capture is at the level (+1/0), 2.08 eV above the valence-band top and 1.32 eV below the conduction-band bottom. That isn't among the levels above, since the state at a charge of +1 misses being stable by 0.00 eV where it comes nearest. In that state, with one unpaired electron and 68% of the atoms' spin on two Zn, two La and four O, its 2 nearest Zn (at first 2.01 to 2.04 Å away) move about 0.05 Å inwards, and its nearest La (at first 2.40 Å away) moves about 0.05 Å outwards. Stiff modes rule the phonons' mean energy, so the Huang–Rhys factor is a lower bound. By these energies so much of what the capture frees goes to phonons that it would hardly give light, so its peak and width are only for information. In our tests in GaN, this method's emission peaks were 0.15 to 0.9 eV too low.", "No run was made at a negative charge, since the search stops where PBEsol shows no level of the defect's own for more electrons, so such a state isn't ruled out.", "O₂ is taken as no richer than at 1000 K and 1 bar, and all else is at 0 K. With the Fermi level less than 1.13 eV above the valence-band top its energy is below zero, so it would form until it had pushed the Fermi level back. No growth is in equilibrium with so unstable a crystal. Its own atoms' chemical potentials are on average 0.05 eV higher than those that are used, and one element's may be many times that, which would shift the formation energies, but not the levels.", "HSE06 often makes so wide a gap too narrow, by a few tenths of an eV or, in the widest, by over 2 eV, so levels may lie further from one edge or both than is given, and one just inside the true gap may be missed. The edges' error also passes into the formation energies of charged states, and of those with a shallow or localised carrier."]}, "run_times": {"this_property": ["Our DFT code, r²SCAN single point (36 atoms, 18 k-points): 64 s on 4 vCPUs (AMD EPYC 7R43).", "Our DFT code, HSE06 single point (36 atoms, 18 k-points): 6.5 min on 16 vCPUs (AMD EPYC).", "Our DFT code, r²SCAN single point with band energies (36 atoms, 36 k-points, bands at 4 k-points): 33 s on 4 vCPUs (Intel Xeon 6975P-C).", "Our DFT code, r²SCAN DFPT Γ-point phonons, permittivity and Born charges with their ground state (36 atoms, 32 k-points, further k-points of its own for the field's response): 10 s on one H100 GPU.", "pydefect, finite-size charge corrections, 10 runs: 2 to 3 s each on 4 vCPUs, summing to 24 s.", "Its runs, timed or not, include those on the perfect crystal, and any on an element, but not those behind its hull of competing phases."]}}